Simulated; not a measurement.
{"formula": "LiBaBO3", "space_group": "P2_1/c", "property": "Bader charges", "method": {"name": "r²SCAN, with Bader's analysis of the density", "program": "our DFT code", "known_error": "In our tests on over 100 crystals, our DFT code's and VASP's mean charges of an element differed by 0.01 e in the median, and by about 0.3 e at most, in perchlorates, where our DFT code's match a calculation with all the electrons."}, "notes": ["A Bader charge is not an oxidation state: in a salt it's usually smaller, and in an alloy it also counts how the atoms share the space.", "Our own script averages the atoms' charges, and gives any maximum of the density on a bond between two like atoms of a non-metal or metalloid to those atoms.", "The remaining notes are on the crystal's structure and ground state.", "The gap in r²SCAN is typically 20 to 30% too narrow, by our tests."], "values": {"mean_charges_e": {"Li": 0.89, "Ba": 1.63, "B": 2.38, "O": -1.63}, "mean_basin_volumes_Å3": {"Li": 2.9, "Ba": 23.4, "B": 1.6, "O": 15.9}}, "structure": {"cell": {"a": 6.479, "b": 7.114, "c": 7.414, "beta": 117.75}, "sites": [["Li", "4e", 0.0957, 0.071, 0.1974], ["Ba", "4e", 0.3239, 0.6394, 0.1644], ["B", "4e", 0.2104, 0.1635, 0.9172], ["O", "4e", 0.0136, 0.1624, 0.7277], ["O", "4e", 0.2566, 0.0054, 0.0381], ["O", "4e", 0.354, 0.1818, 0.4758]], "relaxed_in": "r²SCAN", "starting_structure": "a measured one from the Crystallography Open Database"}, "ground_state": {"method": "r²SCAN", "program": "our DFT code", "energy_above_hull_meV_per_atom": 0, "magnetic_order": "none"}, "run_times": {"this_property": ["Our DFT code, r²SCAN single point with Bader charges (24 atoms, 120 k-points): 11 s on 16 vCPUs (AMD EPYC)."]}}